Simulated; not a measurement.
{"formula": "LuTaO4", "space_group": "P2/c", "property": "point defect", "of": {"defect": "Mg on Lu's site"}, "method": {"name": "DD-RSH-CAM supercell at one k-point, with the atoms held where r²SCAN left them after a search in PBEsol, and corrected for its size", "program": "VASP 6.6.1, with our DFT code for the band gap and the permittivities, and pydefect 0.10.1 for the correction", "known_error": "Four deep acceptors' levels were 0.4 to 1.2 eV deeper than measured."}, "notes": ["Charges from +1 to −1 were calculated, in a supercell of 96 atoms whose images lie 10.9 Å apart. There, at one mean-value k-point, away from Γ, VASP relaxed eight defect structures with PBEsol, and then, with r²SCAN, the best at each charge that the defect held. A relaxation stops, often at its first step in the second functional, once it is predicted to gain under 4 meV more in the first or 8 meV in the second, and that gain is counted. One that runs out of steps may have up to 50 meV left. The size correction (after Kumagai and Oba) uses a static permittivity of 14 to 26 by axis.", "This Mg has no valence electron left to give once the defect's charge is −1, so at +1 the further holes are on the host's atoms, some of which may have formed a new bond. Only the nearest neighbours are listed, so longer bonds may be left out.", "The remaining notes are on the crystal's structure and ground state.", "In a wide-gap oxide of Ti, V, Nb, Ta, Mo or W, the gap in r²SCAN is typically 0 to 15% below the measured edge of absorption, by our tests.", "With spin–orbit coupling a gap in r²SCAN is usually too narrow, so it needn't be nearer the real one than the gap without."], "caution": "Some of these results are doubtful; see the notes after them.", "values": {"host_band_gap_eV": 6.96, "stable_charges": [1, 0, -1], "further_charges_may_be_stable": true, "transition_levels": [{"charges": "+1/0", "above_valence_band_eV": 0.76, "below_conduction_band_eV": 6.19}, {"charges": "0/-1", "above_valence_band_eV": 1.55, "below_conduction_band_eV": 5.41}]}, "structure": {"cell": {"a": 5.054, "b": 5.426, "c": 5.232, "beta": 96.04}, "sites": [["Lu", "2e", 0, 0.231, 0.25], ["Ta", "2f", 0.5, 0.6968, 0.25], ["O", "4g", 0.2476, 0.0832, 0.595], ["O", "4g", 0.2669, 0.4328, -0.001]], "relaxed_in": "r²SCAN", "starting_structure": "a calculated one from the Materials Project"}, "ground_state": {"method": "r²SCAN", "program": "our DFT code", "energy_above_hull_meV_per_atom": 0, "magnetic_order": "none"}, "notes_on_the_results": {"notes": ["VASP then ran DD-RSH-CAM on three of the defect's structures and on the perfect cell, with the atoms held. Those are the states that were stable in r²SCAN or might become so, and the hybrid hasn't tested any other charge. The valence-band top is the perfect cell's highest level, moved by r²SCAN's step from its k-point to the true top, and the gap of 7.0 eV is DD-RSH-CAM's by our DFT code. These values leave out spin–orbit coupling, which narrows the ground state's gap by 0.10 eV. DD-RSH-CAM's share of exact exchange falls from 100% at short range to 23% at long range, which is the inverse of the crystal's electronic permittivity, and is half way between at 0.3 Å. Where a band edge is made of d levels whose shell isn't full, DD-RSH-CAM's gap can be far too wide: by 1 to 3 eV in the monoxides from MnO to NiO (Liu et al., 2020, J. Phys.: Condens. Matter 32, 015502). In our tests it is 0.7 eV too wide in TiO₂, whose shell is empty, and in LiCoO₂, whose cobalt has no moment, it is 6.5 eV where HSE06 gives 4.2.", "As the Fermi level rises through the gap, the defect's charge goes from +1 to 0, then −1. (+1/0) lies 0.76 eV above the valence-band top and 6.19 eV below the conduction-band bottom. (0/−1) lies 1.55 eV above the valence-band top and 5.41 eV below the conduction-band bottom.", "Counting from the valence-band top, the study from r²SCAN's energies, in HSE06's gap of 5.8 eV, has (0/−1) at 0.88 eV. That puts (0/−1) 4.87 eV below HSE06's conduction-band bottom. That study's energy at a charge of 0 isn't plain r²SCAN's, whose self-interaction tends to spread a carrier. The trapped hole's energy is taken from its orbital, as calculated in the same structure without that carrier.", "At a charge of −1, it has 6 O at 2.09 to 2.31 Å, where Lu had 8 O at 2.23 to 2.54 Å (of which 2 O are now 3.01 Å away), and lies 0.3 Å off the site. At a charge of 0, with one unpaired electron and 86% of the atoms' spin on two O, it has 5 O at 2.03 to 2.22 Å, where Lu had 8 O at 2.23 to 2.54 Å (of which 3 O are now 2.64 to 3.05 Å away), and lies 0.4 Å off the site. At a charge of +1, it has 6 O at 2.00 to 2.34 Å, where Lu had 8 O at 2.23 to 2.54 Å (of which 2 O are now 2.67 Å away), and lies 0.4 Å off the site, and one O atom has moved 1.4 Å off its site.", "At a charge of +1, DD-RSH-CAM leaves a force of 2.0 eV/Å, net of any in the perfect cell, on an atom, so that state might gain up to some tenths of an eV by relaxing. With self-interaction taken out, the study in r²SCAN traps a hole 0.88 eV from the valence-band top, at a charge of 0. Methods can differ by half an eV or more on such a carrier, even on one structure.", "No starting structure put a second hole into the first one's distortion, so a state with two may lie lower than any here, which would deepen its level or add one.", "In the study in r²SCAN, the last hole at a charge of +1 is bound hardly more deeply, if at all, than one that traps itself in the perfect crystal, which gains 0.47 eV with its self-interaction avoided. So it may belong or pass to the host, and that charge may not be stable."]}, "run_times": {"this_property": ["Our DFT code, r²SCAN DFPT permittivity and Born charges with their ground state (12 atoms, 72 k-points, further k-points of its own for the field's response): 17 s on 4 vCPUs (Intel Xeon Platinum 8488C).", "Our DFT code, RPA@r²SCAN dielectric matrix at one q-point with its ground state (12 atoms, 4 k-points, 1,281 empty bands, 150 eV screening cutoff): 12 s on 16 vCPUs (AMD EPYC).", "Our DFT code, DD-RSH-CAM single point (12 atoms, 40 k-points): 25 s on 16 vCPUs (AMD EPYC).", "Our DFT code, DD-RSH-CAM's screened stand-in single point with band energies (12 atoms, 40 k-points, bands at 5 k-points): 60 s on 16 vCPUs (AMD EPYC).", "Our DFT code, r²SCAN single point (12 atoms, 72 k-points): 11 s on 4 vCPUs (Intel Xeon).", "Our DFT code, HSE06 single point with band energies (12 atoms, 40 k-points, bands at 5 k-points): 46 s on 16 vCPUs (AMD EPYC).", "Our DFT code, r²SCAN single point with band energies (12 atoms, 126 k-points, bands at 4 k-points): 14 s on 4 vCPUs (Intel Xeon Platinum 8259CL).", "Our DFT code, r²SCAN DFPT Γ-point phonons, permittivity and Born charges with their ground state (12 atoms, 72 k-points, further k-points of its own for the field's response): 4 s on one H100 GPU.", "pydefect, finite-size charge corrections, 17 runs: 2 to 5 s each on 4 vCPUs, summing to 50 s.", "Its runs, timed or not, include those on the perfect crystal, and the semilocal search for the defect's structures."]}}